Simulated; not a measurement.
{"formula": "MgCrRh6", "space_group": "P4/mmm", "property": "magnetocrystalline anisotropy and orbital moments", "method": {"name": "r²SCAN with spin–orbit coupling, in the projected form, by second variation, summed by tetrahedra", "program": "dft", "known_error": "On 20 ferromagnetic metals in our tests, given their measured structures and orders, it had the measured easy direction for 16 and the anisotropy constant within a factor of two for 10, but another order can reverse its sign. r²SCAN has no unique form for spins that can tilt. On 60 random magnets with small cells, in the DFT code but with smearing, older PAW data and coarser k-meshes, the spin–orbit part in its multicollinear form, which we trust less, differed from the projected form's by a median of 21%, and had the other sign for 6. In the projected form, second variation came within 10% of self-consistent runs for 56 of the 58 of those that had both."}, "notes": ["In the calculated order, spins are opposed in all of the Cr–Cr pairs at 3.81 Å and in none at 5.39 Å. The real crystal's pattern can be another.", "The anisotropy is for 0 K, and includes the dipolar energy. We haven't tested the orbital moments against measurements.", "The remaining notes are on the crystal's structure and ground state.", "r²SCAN puts the magnetic metals Cr, Fe and Co too low in energy beside many of their compounds, so one that has been made can seem unstable, most of all where that element is among its competing phases.", "r²SCAN can give a metal moments that are too large, or that the real one lacks, and can choose the wrong order."], "values": {"anisotropy_constant_MJ_per_m3": -0.26, "anisotropy_energy_meV_per_magnetic_atom": -0.18, "easy_plane_at_right_angles_to": "c", "direction_is_clear_of_the_k_point_error": true, "orbital_moments_μB": {"spins along c": {"Cr": 0.02}, "spins along a": {"Cr": 0.015}}}, "structure": {"cell": {"a": 3.808, "c": 7.65}, "sites": [["Mg", "1a", 0, 0, 0], ["Cr", "1b", 0, 0, 0.5], ["Rh", "1c", 0.5, 0.5, 0], ["Rh", "1d", 0.5, 0.5, 0.5], ["Rh", "4i", 0, 0.5, 0.2587]], "relaxed_in": "r²SCAN", "starting_structure": "a calculated one from the Alexandria database"}, "ground_state": {"method": "r²SCAN", "program": "dft", "energy_above_hull_meV_per_atom": 27, "magnetic_order": "antiferromagnetic"}, "notes_on_the_results": {"notes": ["Spin–orbit coupling is added to the collinear state by second variation. In r²SCAN the spin moments within atomic spheres are Cr ±2.57 μB.", "The spins lie in the plane at right angles to c. Along c they cost 0.178 meV per magnetic atom more, so K = −0.258 MJ/m³, to within about 0.050 from the k-points and how they are summed.", "In meV per magnetic atom, the energy along a less that along c is made of −0.140 from spin–orbit coupling in second variation with smearing, −0.051 from removing the smearing and +0.013 from the dipolar fields between the atoms (without a sample's shape). Half the change in each element's spin–orbit energy is Mg +0.000, Cr −0.057, Rh −0.115. That splits what two elements cause together equally between them, and would add up to the first part if second order were exact.", "Orbital moments are means over a site's atoms, projected on orthogonalised (Löwdin) atomic orbitals, in second variation, and positive where parallel to the atom's spin.", "The dipolar part is summed over the spin density of the run without spin–orbit coupling. It leaves out each atom's field on itself, taking an atom to be all the points that lie nearest to it. With touching spheres as the atoms, it would be +0.012 meV per magnetic atom, in place of +0.013.", "In its projected form, r²SCAN sees the spin density only along the direction that is being tested, so a tilt of the spins away from that direction has no exchange field.", "The finest k-mesh has 1,960 points. The directions' energies are summed on it by tetrahedra, which have no smearing but converge more slowly with the k-mesh. The density, the spin and orbital moments and the elements' shares have a Gaussian smearing of 0.1 eV. The PAW data and the cutoff, of 528 eV, are the defaults of the DFT code."]}, "run_times": {"this_property": ["r²SCAN single point (16 atoms, 245 k-points, spin-polarised): 53 s on 8 vCPUs (Intel Xeon).", "NumPy and SciPy, dipolar sum over the spin density: 14 s on 8 vCPUs (Intel Xeon).", "r²SCAN single point with force-theorem magnetic anisotropy, continued from the converged state (16 atoms, 245 k-points, 1,960-point k-mesh for the non-self-consistent bands, spin-polarised): 12 min on 8 vCPUs (Intel Xeon).", "Together these used 1.8 vCPU-hours."]}}